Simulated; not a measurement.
{"formula": "La3Ni4P4", "space_group": "Immm", "property": "orbital make-up of the electronic states", "method": {"name": "r²SCAN, with Löwdin's projections of the states", "program": "our DFT code", "known_error": "In our tests on 61 crystals, our DFT code and VASP agreed within 0.05 eV on a centre and 1 point on a share nine times in ten, but another choice of orbitals often changes a share by 10 to 60% of itself, and typically moves a centre by 0.1 eV, or by 0.3 for an early metal's d and 0.7 for a metal's p."}, "notes": ["Our DFT code projects the states on free atoms' orbitals, made orthogonal by Löwdin's method, and our own script averages over energy, so counts and shares are approximate.", "A shell's centre is the mean energy of the middle 80% of its filled states, over all its element's atoms, and its marks are the means around their 10% and 90% points. Its count includes its share of the bonds, so a formally empty shell has one too.", "Energies are from the Fermi level, and states are counted down to −12 eV, or −17 for La 5d and P 3p. A shell may have gaps between its marks, so its centre is a mean and needn't be a level. Weight in a distant band can pull a mark far out, and the centre too.", "Densities of states are of both spins, and are converged to about 5%, except beside narrow peaks and in dips. Those at the Fermi level are averaged over about 0.1 eV, so beside a steep edge they take in its tail.", "The rest of the states lies in shells that aren't named, such as most elements' outer s, or in no orbital, as between the atoms. Most metals' empty p shells aren't projected on, so their neighbours' counts and shares take in part of that weight.", "The d shell of La is wide enough to take in part of the neighbours' states, so its weight in the filled states and at the Fermi level can be too high.", "The f shell of La is empty in the free atom, so its count is mixed in from other states, and its weight in the filled states and at the Fermi level depends much on the projection."], "structure": {"cell": {"a": 3.988, "b": 4.126, "c": 23.135}, "sites": [["La", "2a", 0, 0, 0], ["La", "4j", 0.5, 0, 0.1511], ["Ni", "4i", 0, 0, 0.2492], ["Ni", "4j", 0.5, 0, 0.4033], ["P", "4i", 0, 0, 0.4473], ["P", "4j", 0.5, 0, 0.3024]], "relaxed_in": "r²SCAN", "starting_structure": "a calculated one from the Alexandria database"}, "values": {"filled_shells": {"La 5d": {"electrons_per_atom": 2.3, "centre_eV": null, "lower_mark_eV": null, "upper_mark_eV": -0.4}, "La 4f": {"electrons_per_atom": 0.2, "centre_eV": -2.13, "lower_mark_eV": -5.5, "upper_mark_eV": -0.3}, "Ni 3d": {"electrons_per_atom": 8.9, "centre_eV": -2.0, "lower_mark_eV": -3.8, "upper_mark_eV": -0.8}, "P 3p": {"electrons_per_atom": 3.7, "centre_eV": -4.01, "lower_mark_eV": -6.1, "upper_mark_eV": -1.2}}, "states_at_the_fermi_level_per_eV_per_atom": 0.44, "mean_states_per_eV_per_atom_in_ranges_from_the_fermi_level": {"−1.5 to 0 eV": 0.83, "−0.3 to 0 eV": 0.69, "0 to 0.3 eV": 0.38, "0 to 1.5 eV": 0.4}, "shares_at_the_fermi_level_percent": {"Ni 3d": 41, "La 5d": 31, "P 3p": 16, "La 4f": 3, "the rest": 8}, "states_at_the_fermi_level_per_eV_per_atom_of_its_element": {"La 5d": 0.5, "La 4f": 0.055, "Ni 3d": 0.5, "P 3p": 0.2}}, "ground_state": {"method": "r²SCAN", "program": "our DFT code", "energy_above_hull_meV_per_atom": 35, "magnetic_order": "none"}, "notes_on_the_results": {"notes": ["Part of La 5d lies far down, among the s bands, which pull its lower mark down to −9.2 eV, and can pull its centre too, which comes out at −3.05 eV, so neither is given as a value.", "Within 1.5 eV of the Fermi level the density of states, per eV and atom and averaged over about 0.1 eV, is highest (1.46) at the lower end of that range. Within 1.5 eV of the Fermi level it is lowest (0.29) at +0.45 eV."]}, "run_times": {"this_property": ["Our DFT code, r²SCAN single point with density of states (11 atoms, 9×9×9 k-mesh, 17×17×17 k-mesh for the density of states): 58 s on 16 vCPUs (AMD EPYC)."]}}